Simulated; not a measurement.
{"formula": "Co2OF3", "space_group": "C2/m", "property": "refractive index and optical absorption", "method": {"name": "r²SCAN+U by independent particles, moved to HSE06's gap, without excitons, local fields, phonons or spin–orbit coupling", "program": "dft", "known_error": "We have no test on magnets, and in our tests on 54 other crystals with direct gaps over 1.2 eV, it missed the refractive index measured below the gap by 3% on average."}, "notes": ["In a magnet one shift for all transitions is crude, and those within an ion's own shell, which colour many such crystals, are missing.", "The onsets share the error of HSE06's gap. In our tests on 44 magnetic insulators of 3d metals, HSE06 missed the measured gap, mostly an edge of absorption, by 0.7 eV on average, and was usually too wide.", "Coordinates of k are in the reciprocal axes of the conventional cell.", "The remaining notes are on the crystal's structure and ground state.", "In our tests on five chlorides and bromides, the gap in r²SCAN with a U was up to 1.5 eV too narrow. We have tested no fluoride, whose gap may be several eV too narrow.", "r²SCAN+U can choose the wrong magnetic order, or give one to a crystal that really has none."], "caution": "The crystal's structure or ground state is in some doubt; see the notes after the results.", "values": {"refractive_index_at_long_wavelengths": 2.02, "electronic_permittivity": 4.09, "refractive_index_at_589_nm": 2.47, "refractive_index_at_589_nm_by_polarisation": {"along b": 2.16, "at 10° from c": 2.56, "nearly perpendicular to the bc plane": 2.67}, "birefringence_at_long_wavelengths": 0.145, "birefringence_at_589_nm": 0.516, "abbe_number": null, "onset_of_direct_absorption_at_1_per_μm_eV": 2.16, "onset_above_band_gap_eV": 0.27, "onset_of_direct_absorption_at_10_per_μm_eV": 2.45, "direct_absorption_at_589_nm_per_μm": 0, "efficiency_of_an_ideal_solar_cell_0.5_μm_thick_by_direct_absorption_percent": 16.4}, "structure": {"cell": {"a": 8.983, "b": 6.531, "c": 8.995, "beta": 93.31}, "sites": [["Co", "2a", 0, 0, 0], ["Co", "2d", 0, 0.5, 0.5], ["Co", "4i", 0.1471, 0, 0.6142], ["Co", "4i", 0.2405, 0, 0.2625], ["Co", "4i", 0.3934, 0, 0.8952], ["O", "4g", 0, 0.2806, 0], ["O", "4i", 0.278, 0, 0.4795], ["F", "4h", 0, 0.1912, 0.5], ["F", "4i", 0.0101, 0, 0.2334], ["F", "4i", 0.2252, 0, 0.0351], ["F", "4i", 0.4699, 0, 0.2713], ["F", "8j", 0.2424, 0.3087, 0.2416]], "relaxed_in": "r²SCAN+U (U = 2.3 eV on Co)", "starting_structure": "a calculated one from the Materials Project"}, "ground_state": {"method": "r²SCAN+U", "program": "dft", "energy_above_hull_meV_per_atom": 69, "magnetic_order": "ferrimagnetic", "kind_of_order_is_decided_in_this_method": false}, "notes_on_the_results": {"notes": ["Every transition is moved up by 0.88 eV, which makes the least direct gap 2.16 eV, as in HSE06. The band gap in HSE06 is 1.89 eV, and without a phonon or the flip of a spin nothing is absorbed between the two.", "The transition across r²SCAN+U's least direct gap, at a point near k = (0.62, 0, 0.07), is weak: its Kane energy 2|p|²/m is 0.02 eV, as a mean over polarisations. The first transition at that point whose mean Kane energy is 1 eV or more lies 1.90 eV higher.", "Some polarisation reaches 1 per μm at 2.16 eV, and at 2.50 eV all of them do, a spread of 0.34 eV. The first polarisation lies at 36° from c and the last along b, 90° apart.", "Up to 9 eV, the mean ε₂, smoothed by 0.1 eV, has peaks of 5.1 at 2.6 eV, 4.9 at 3.4 eV and 2.5 at 4.1 eV.", "The mean index rises by 0.5193 from 656 to 486 nm, for an Abbe number of 2.9, which doesn't count, since the crystal absorbs at or near those wavelengths.", "Sunlight (AM1.5G) offers 17.1 mA/cm² above the band gap of 1.89 eV, of which a film 500 nm thick on a mirror, with no reflection at its front, absorbs 11.3 by direct transitions. With only the radiative loss of a perfect absorber with that gap, a film's efficiency would be 16.4%.", "The remaining notes are on the crystal's structure and ground state.", "Another structure of this formula, one from the Materials Project in space group Imma, lies 8 meV per atom below the crystal."]}, "run_times": {"this_property": ["HSE06 single point with band energies (24 atoms, 30 k-points, bands at 7 k-points, spin-polarised): 2.4 min on 16 vCPUs (Intel Xeon).", "r²SCAN+U single point with independent-particle optics (24 atoms, 144 k-points, 72-point k-mesh for the optics, 225 bands, k·p interpolation between the k-points, spin-polarised): 98 s on 16 vCPUs (Intel Xeon).", "r²SCAN+U single point with independent-particle optics (24 atoms, 144 k-points, 1 k-point for the optics, 70 empty bands, spin-polarised): 2.2 min on 16 vCPUs (Intel Xeon).", "Together these used 99 vCPU-minutes."]}}